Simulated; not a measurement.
{"formula": "V3PtC", "space_group": "R-3m", "property": "plasma frequency and Fermi velocity", "method": {"name": "r²SCAN", "program": "The DFT code and BoltzTraP2 26.3.1", "known_error": "In our tests on 28 metals, its plasma frequencies missed the measured ones by 13% in the median and were mostly too high, most of all in the magnets Fe and FeSn, at 1.7 and 2.6 times the measured."}, "notes": ["BoltzTraP2 interpolated the bands from 1668 irreducible k-points. The sums over the Fermi surface are at 300 K, without spin–orbit coupling. The plasma frequency is Drude's, unscreened. All electrons are taken to have one mean free path λ, which isn't calculated. Correlations that make electrons heavier are left out.", "These are the figures of the magnetic order that is given, and can change much with that order.", "The remaining notes are on the crystal's structure and ground state.", "r²SCAN can give a metal moments that are too large, or that the real one lacks, and can choose the wrong order."], "structure": {"cell": {"a": 5.625, "c": 13.627}, "sites": [["V", "18h", 0.1666, 0.8334, 0.0842], ["Pt", "6c", 0, 0, 0.2515], ["C", "3a", 0, 0, 0], ["C", "3b", 0, 0, 0.5]], "relaxed_in": "r²SCAN", "starting_structure": "a calculated one from the Open Quantum Materials Database"}, "values": {"plasma_frequency_eV": 2.24, "rms_fermi_velocity_1e5_m_per_s": 2.59, "resistivity_times_mean_free_path_1e-16_ohm_m2": 27.0, "lowest_plasma_frequency_eV": 2.19, "highest_plasma_frequency_eV": 2.27, "resistivity_times_mean_free_path_along_best_axis_1e-16_ohm_m2": 26.2, "resistivity_times_mean_free_path_along_worst_axis_1e-16_ohm_m2": 28.7}, "ground_state": {"method": "r²SCAN", "program": "dft", "energy_above_hull_meV_per_atom": 65, "magnetic_order": "antiferromagnetic"}, "notes_on_the_results": {"notes": ["The plasma frequency is 2.27 eV in the ab plane and 2.19 along c, with a root mean square of 2.24. On their own k-mesh, these sums have 0.36 states per eV and atom at the Fermi level.", "The resistivity times λ is 26.2 × 10⁻¹⁶ Ω m² in the ab plane and 28.7 along c, with a harmonic mean of 27.0.", "The remaining notes are on the crystal's structure and ground state.", "The crystal's structure is within 0.1 Å of space group Pm-3m.", "The crystal's relaxation began in space group Imma with 10 atoms in the primitive cell, and didn't keep that symmetry, though it ended within 0.03 Å of some that it had lacked.", "The starting and relaxed structures are both distorted forms of one more symmetric crystal, but about different axes of it. The given structure, and any values by direction, are those of one domain of that distortion. A mixture of domains, or warmth, could average the distortion out."]}, "run_times": {"this_property": ["r²SCAN single point with band energies, 12 runs (20 atoms, 375 k-points, spin-polarised): from 44 s (bands at 82 k-points) to 3.1 min (bands at 333 k-points) on 16 vCPUs (Intel Xeon), summing to 26 min.", "BoltzTraP2, band interpolation and Boltzmann transport, 4 runs (20 atoms, 22 bands): from 5 s (82 irreducible k-points) to 19 s (1,668 irreducible k-points) on 4 vCPUs (AMD EPYC), summing to 40 s.", "Together these used 7.1 vCPU-hours."]}}